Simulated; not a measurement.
{"formula": "BaPd2SnSb", "space_group": "P2_1/m", "property": "electric field gradients and quadrupole couplings", "method": {"name": "r²SCAN", "program": "our DFT code", "known_error": "In our tests on 74 crystals, 83 quadrupole couplings of various elements lay typically 10% from the measured ones, and within 25% four times in five, though small ones can be far off."}, "notes": ["The gradients are for atoms at rest. Vzz is the tensor's principal value of largest size. A coupling is the size of eQVzz/h, for the isotope's tabulated quadrupole moment Q (Stone, IAEA, INDC(NDS)-0833, 2021). A site's number counts its element's sites in the structure's order.", "Spin–orbit coupling is left out, which can move the gradients at and beside Sn and Sb. In our tests it moved some heavy elements' by next to nothing, and Bi's in Bi₂Se₃ by over half."], "caution": "Some of these results are doubtful; see the notes after them.", "values": {"sites": {"Ba": {"Vzz_1e21_V_per_m2": 2.26, "asymmetry": 0.08, "isotope": "137Ba", "quadrupole_coupling_size_MHz": 12.9, "highest_NQR_line_MHz": 6.45}, "Pd1": {"Vzz_1e21_V_per_m2": -1.64, "asymmetry": 0.18, "isotope": "105Pd", "quadrupole_coupling_size_MHz": 26.2, "highest_NQR_line_MHz": 7.82}, "Pd2": {"Vzz_1e21_V_per_m2": 2.56, "asymmetry": 0.5, "isotope": "105Pd", "quadrupole_coupling_size_MHz": 40.8, "highest_NQR_line_MHz": 11.7}, "Sn": {"Vzz_1e21_V_per_m2": -13.5, "asymmetry": 0.04}, "Sb": {"Vzz_1e21_V_per_m2": 7.01, "asymmetry": 0.11, "Vzz_axis": "at 76° to its shortest bond (to Pd)", "isotope": "121Sb", "quadrupole_coupling_size_MHz": 92.0, "highest_NQR_line_MHz": 27.5}}}, "structure": {"cell": {"a": 4.73, "b": 4.713, "c": 10.936, "beta": 90.69}, "sites": [["Ba", "2e", 0.2449, 0.25, 0.243], ["Pd", "2e", 0.2538, 0.25, 0.6275], ["Pd", "2e", 0.7823, 0.25, 0.0008], ["Sn", "2e", 0.7507, 0.25, 0.5001], ["Sb", "2e", 0.2695, 0.25, 0.8777]], "relaxed_in": "r²SCAN", "starting_structure": "a calculated one from the Open Quantum Materials Database"}, "ground_state": {"method": "r²SCAN", "program": "our DFT code", "energy_above_hull_meV_per_atom": 0, "magnetic_order": "none"}, "notes_on_the_results": {"notes": ["By Löwdin's projections, Sb's p orbital along the axis of Vzz holds 1.13 electrons, and the two across it 1.19 each on average. These counts move charge from anions to cations, so they compare only between sites with like neighbours, and to about 0.03 electron. In our tests an imbalance of under 0.2 electron followed the gradient poorly.", "The gradient at Pd1 and Pd2 is what is left of large parts that cancel. In our repeats of gradients over 0.3 × 10²¹ V/m² that passed our other checks, our DFT code's and VASP's sizes differed by over a quarter at 3 of 36 sites of Pd and 12 of 55 of Pt.", "At Ba, Pd1, Pd2 and Sn, a coarser mesh of k-points may change the gradient by up to a quarter, or by 0.04 × 10²¹ V/m² where it is small."]}, "run_times": {"this_property": ["Our DFT code, r²SCAN single point with electric field gradients, 2 runs (10 atoms): 26 s (756 k-points) and 50 s (1,620 k-points) on 16 vCPUs (AMD EPYC).", "Our DFT code, r²SCAN single point (10 atoms, 384 k-points): 21 s on 16 vCPUs (AMD EPYC).", "Together these used 26 vCPU-minutes."]}}